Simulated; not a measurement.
{"formula": "YAuZnIn", "space_group": "F-43m", "property": "plasma frequency and Fermi velocity", "method": {"name": "r²SCAN", "program": "The DFT code and BoltzTraP2 26.3.1", "known_error": "In our tests on 28 metals, its plasma frequencies missed the measured ones by 13% in the median and were mostly too high, most of all in the magnets Fe and FeSn, at 1.7 and 2.6 times the measured."}, "notes": ["BoltzTraP2 interpolated the bands from 220 irreducible k-points. The sums over the Fermi surface are at 300 K, without spin–orbit coupling. The plasma frequency is Drude's, unscreened. All electrons are taken to have one mean free path λ, which isn't calculated. Correlations that make electrons heavier are left out."], "values": {"plasma_frequency_eV": 6.26, "rms_fermi_velocity_1e5_m_per_s": 10.6, "resistivity_times_mean_free_path_1e-16_ohm_m2": 13.3}, "structure": {"cell": {"a": 6.882}, "sites": [["Y", "4a", 0, 0, 0], ["Au", "4c", 0.25, 0.25, 0.25], ["Zn", "4d", 0.75, 0.75, 0.75], ["In", "4b", 0.5, 0.5, 0.5]], "relaxed_in": "r²SCAN", "starting_structure": "a calculated one from the Alexandria database"}, "ground_state": {"method": "r²SCAN", "program": "dft", "energy_above_hull_meV_per_atom": 95, "magnetic_order": "none"}, "notes_on_the_results": {"notes": ["On their own k-mesh, these sums have 0.27 states per eV and atom at the Fermi level."]}, "run_times": {"this_property": ["r²SCAN single point with band energies, 5 runs (4 atoms, 8×8×8 k-mesh): from 8 s (bands at 45 k-points) to 18 s (bands at 320 k-points) on 4 vCPUs (AMD EPYC), summing to 60 s.", "BoltzTraP2, band interpolation and Boltzmann transport, 3 runs (4 atoms, 2 bands): from 7 s (45 irreducible k-points) to 8 s (220 irreducible k-points) on 4 vCPUs (Intel Xeon), summing to 22 s.", "Together these used 5.5 vCPU-minutes."]}}